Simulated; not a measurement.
{"formula": "Tl2SeO4", "space_group": "Pnma", "property": "relaxed structure and ground state", "method": {"name": "PBEsol", "program": "dft", "in_general": "The crystal is relaxed with density functional theory in a plane-wave PAW code, using PBEsol, a GGA functional, with spin. DFT starts from a learned potential's guess (PET-MAD or PET-OMat) where that lies near the starting structure, and from the starting structure too where the guess goes far. A few collinear magnetic orders are tried wherever a moment survives, and the relaxation keeps the starting symmetry unless such an order lowers it. All this is at 0 K, for perfectly ordered crystals, without zero-point energy, spin–orbit coupling, a Hubbard U or long-range dispersion forces.", "caveats": ["Spin–orbit coupling, which is left out, may narrow this gap. In our tests on 202 insulators with thallium, pooled over methods from PBE and r²SCAN to hybrids and G₀W₀, it took 0.15 eV off the gap in the median, and up to 1.0."]}, "values": {"volume_Å3_per_atom": 18.54, "density_g_per_cm3": 7.06, "formation_energy_eV_per_atom": -0.832, "band_gap_eV": 3.18, "least_direct_gap_eV": 3.2, "magnetic_order": "none"}, "structure": {"cell": {"a": 7.87, "b": 5.796, "c": 11.378}, "sites": [["Tl", "4c", 0.0395, 0.25, 0.2272], ["Tl", "4c", 0.3185, 0.25, 0.9079], ["Se", "4c", 0.2804, 0.25, 0.5716], ["O", "4c", 0.2889, 0.25, 0.425], ["O", "4c", 0.4721, 0.25, 0.6319], ["O", "8d", 0.1763, 0.0128, 0.6128]], "relaxed_in": "PBEsol", "starting_structure": "a measured one from the Crystallography Open Database", "before_relaxation": {"space_group": "Pnma", "cell": {"a": 7.938, "b": 6.084, "c": 10.965}, "sites": [["Tl", "4c", 0.0017, 0.25, 0.2162], ["Tl", "4c", 0.3283, 0.25, 0.9164], ["Se", "4c", 0.2915, 0.25, 0.5784], ["O", "4c", 0.218, 0.25, 0.4399], ["O", "4c", 0.495, 0.25, 0.5768], ["O", "8d", 0.2202, 0.032, 0.6448]]}}, "measured": ["Measured at 30 K: a = 7.938 Å, b = 6.084 Å and c = 10.965 Å (Journal of Solid State Chemistry 177, 1127, 2004; COD 1533173). The relaxed volume is 2.0% smaller. In the measured cell, the relaxed fractional coordinates put the farthest atom 0.63 Å from its measured place. One Se atom's 4 nearest O in the measured crystal lie at a mean of 1.62 Å, and in the relaxed one the same atoms lie at a mean of 1.67 Å. Either the calculation or the measurement may be at fault, since published coordinates are often much less sure than the cell."], "notes_on_the_results": {"notes": ["Relaxed Tl₂SeO₄: space group Pnma, 28 atoms in the primitive cell, 18.54 Å³ per atom, 7.06 g/cm³", "Neighbours: Tl1 has 8 O at 2.63 to 3.10 Å. Tl2 has 7 O at 2.76 to 3.14 Å [1 more O at 3.36 Å]. Se has 4 O (1 at 1.66 and 3 at 1.67 Å) [SeO₄ tetrahedron]. O1 has 1 Se at 1.67 Å and 4 Tl (1 at 2.63, 1 at 2.99 and 2 at 3.03 Å). O2 has 1 Se at 1.66 Å and 3 Tl (1 at 2.76 and 2 at 3.10 Å). O3 has 1 Se at 1.67 Å and 4 Tl at 2.78 to 3.14 Å. The shortest Tl–Tl distance is 3.73 Å.", "DFT ends in this structure both from the starting structure and from a learned potential's guess.", "Formation energy: −0.832 eV per atom, from hcp Tl (space group P6_3/mmc), trigonal Se (space group P3_121) and O₂ molecules.", "Magnetism: no moments survive from a start with parallel spins.", "Band gap (PBEsol): 3.18 eV, indirect, from a point near k = (0.42, 0, 0) to a point near k = (0.36, 0, 0). At their nearest, the two edges' k-points lie 0.05 Å⁻¹ apart. The least direct gap is 3.20 eV, at a point near k = (0.39, 0, 0). Spin–orbit coupling, which is left out, may narrow this gap. In our tests on 202 insulators with thallium, pooled over methods from PBE and r²SCAN to hybrids and G₀W₀, it took 0.15 eV off the gap in the median, and up to 1.0. Here k is in the reciprocal axes of the conventional cell."]}, "run_times": {"this_calculation": ["The learned potential PET-MAD, first guess at the structure, which DFT may not use (28 atoms): 12 s on 4 vCPUs (AMD EPYC).", "PBEsol single point, 2 runs (28 atoms, spin-polarised): 33 s (16 k-points) and 39 s (24 k-points) on 4 vCPUs (Intel Xeon).", "PBEsol relaxation, 3 runs (28 atoms): from 20 s (12 k-points, 3 steps) to 56 s (16 k-points, 9 steps) on 4 vCPUs (Intel Xeon), summing to 1.9 min.", "PBEsol relaxation (28 atoms, 80 k-points, 2 steps): 13 s on 16 vCPUs (Intel Xeon).", "PBEsol single point with band energies (28 atoms, 16 k-points, bands at 59 k-points): 16 s on 16 vCPUs (Intel Xeon).", "PBEsol single point with band energies, 2 runs (28 atoms, 16 k-points, bands at 12 k-points): 25 to 31 s each on 4 vCPUs (Intel Xeon).", "Together these used 25 vCPU-minutes."]}}